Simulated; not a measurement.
{"formula": "Mo3Se2S2", "space_group": "P1", "property": "orbital make-up of the electronic states", "method": {"name": "r²SCAN, with Löwdin's projections of the states", "program": "our DFT code", "known_error": "In our tests on 61 crystals, our DFT code and VASP agreed within 0.05 eV on a centre and 1 point on a share nine times in ten, but another choice of orbitals often changes a share by 10 to 60% of itself, and typically moves a centre by 0.1 eV, or by 0.3 for an early metal's d and 0.7 for a metal's p."}, "notes": ["Our DFT code projects the states on free atoms' orbitals, made orthogonal by Löwdin's method, and our own script averages over energy, so counts and shares are approximate.", "A shell's centre is the mean energy of the middle 80% of its filled states, over all its element's atoms, and its marks are the means around their 10% and 90% points. Its count includes its share of the bonds, so a formally empty shell has one too.", "Energies are from the Fermi level, and states are counted down to −17 eV. A shell may have gaps between its marks, so its centre is a mean and needn't be a level. Weight in a distant band can pull a mark far out, and the centre too.", "Densities of states are of both spins, and are converged to about 5%, except beside narrow peaks and in dips. Those at the Fermi level are averaged over about 0.1 eV, so beside a steep edge they take in its tail.", "The rest of the states lies in shells that aren't named, such as most elements' outer s, or in no orbital, as between the atoms. Most metals' empty p shells aren't projected on, so their neighbours' counts and shares take in part of that weight.", "These states are calculated without spin–orbit coupling, which would split Se 4p."], "caution": "The crystal's structure or ground state is in some doubt; see the notes after the results.", "values": {"filled_shells": {"Mo 4d": {"electrons_per_atom": 5.2, "centre_eV": -2.82, "lower_mark_eV": -7.0, "upper_mark_eV": -0.5}, "Se 4p": {"electrons_per_atom": 4.3, "centre_eV": -3.16, "lower_mark_eV": -5.4, "upper_mark_eV": -1.1}, "S 3p": {"electrons_per_atom": 4.4, "centre_eV": -4.19, "lower_mark_eV": -5.9, "upper_mark_eV": -1.6}}, "states_at_the_fermi_level_per_eV_per_atom": 0.46, "mean_states_per_eV_per_atom_in_ranges_from_the_fermi_level": {"−1.5 to 0 eV": 0.68, "−0.3 to 0 eV": 0.56, "0 to 0.3 eV": 0.54, "0 to 1.5 eV": 0.23}, "shares_at_the_fermi_level_percent": {"Mo 4d": 67, "S 3p": 15, "Se 4p": 14, "the rest": 4}, "states_at_the_fermi_level_per_eV_per_atom_of_its_element": {"Mo 4d": 0.73, "Se 4p": 0.23, "S 3p": 0.24}}, "structure": {"cell": {"a": 6.551, "b": 6.592, "c": 6.627, "alpha": 92.48, "beta": 92.67, "gamma": 92.75}, "sites": [["Mo", "1a", 0, 0, 0], ["Mo", "1a", 0.0531, 0.3858, 0.22], ["Mo", "1a", 0.2285, 0.0477, 0.3633], ["Mo", "1a", 0.6906, 0.1379, 0.182], ["Mo", "1a", 0.8511, 0.799, 0.3268], ["Mo", "1a", 0.9108, 0.1813, 0.5492], ["Se", "1a", 0.0739, 0.8444, 0.6502], ["Se", "1a", 0.2532, 0.3904, 0.5561], ["Se", "1a", 0.3339, 0.2194, 0.0289], ["Se", "1a", 0.6584, 0.7916, 0.9874], ["S", "1a", 0.1705, 0.7325, 0.1691], ["S", "1a", 0.5872, 0.9786, 0.4942], ["S", "1a", 0.7381, 0.4509, 0.3836], ["S", "1a", 0.8532, 0.3167, 0.9019]], "relaxed_in": "r²SCAN", "starting_structure": "a calculated one from the Alexandria database"}, "ground_state": {"method": "r²SCAN", "program": "our DFT code", "energy_above_hull_meV_per_atom": 41, "magnetic_order": "antiferromagnetic", "kind_of_order_is_decided_in_this_method": false}, "notes_on_the_results": {"notes": ["Within 1.5 eV of the Fermi level the density of states, per eV and atom and averaged over about 0.1 eV, is highest (0.87) at −1.35 eV. Unaveraged, it is under 0.002, as in a gap or a very light band, from about +0.93 to +1.33 eV.", "The remaining notes are on the crystal's structure and ground state.", "The magnetic order is undecided, since the lowest states are too close to rank with confidence. DFT often gives a metal weak moments that the real one lacks, so this one's may not be real."]}, "run_times": {"this_property": ["Our DFT code, r²SCAN single point with density of states (28 atoms, 96 k-points, 560-point k-mesh for the density of states, spin-polarised): 17 min on 16 vCPUs (AMD EPYC)."]}}